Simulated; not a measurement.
{"formula": "Ba2InReO6", "space_group": "Fm-3m", "property": "optical response and colour of a metal", "method": {"name": "r²SCAN", "program": "dft", "known_error": "In our tests on 21 metals, its reflectance near 633 nm missed the measured one by 4 percentage points in the median, but by 19 to 28 in copper, TiN and AuAl₂, and in an earlier test by 38 in VN."}, "notes": ["The spectrum is that of independent particles, without local fields or spin–orbit coupling. The free electrons' damping isn't calculated, but taken as 0.1 eV. The transitions between bands are smeared by 0.1 eV, and their lifetimes, which would smooth peaks and dips, are left out.", "A reflectance is a flat surface's at normal incidence, and the colour is that of its mirror reflection in daylight. They and ε are means over polarisations. The film is free-standing and has that mean ε, and the sunlight is AM1.5G. The sphere is far smaller than the wavelength, and a value for a range is a mean over photon energy.", "These are the figures of the magnetic order that is given, and can change much with that order. The plasma energy and colour can be far off if the moments are false.", "The lowest plasmon is taken as the first energy at which ε₁ rises through zero with an ε₂ under 2, or under 5 if that zero is sharp. The strongest peak of energy loss can lie far higher.", "The remaining notes are on the crystal's structure and ground state.", "Without a U, r²SCAN can turn an insulating oxide or halide with moments into a metal.", "The magnetic orders were compared without spin–orbit coupling, which is strong on Re, and can change which is lowest.", "r²SCAN can give a metal moments that are too large, or that the real one lacks, and can choose the wrong order."], "caution": "The crystal's structure or ground state is in some doubt; see the notes after the results.", "structure": {"cell": {"a": 8.245}, "sites": [["Ba", "8c", 0.25, 0.25, 0.25], ["In", "4a", 0, 0, 0], ["Re", "4b", 0.5, 0.5, 0.5], ["O", "24e", 0.2609, 0, 0]], "relaxed_in": "r²SCAN", "starting_structure": "a calculated one from the Materials Cloud three-dimensional crystals database, as copied in the data set Massive Atomic Diversity"}, "values": {"unscreened_plasma_energy_of_free_electrons_eV": 1.66, "lowest_plasmon_eV": 0.87, "interband_onset_eV": null, "width_of_clear_window_above_plasmon_eV": 2.69, "reflectance_percent": {"450 nm": 16, "550 nm": 14, "633 nm": 12, "650 nm": 12}, "permittivity_at_633_nm": {"ε1": 4.3, "ε2": 0.04}, "interband_ε2": {"0.5 eV": 1.1, "0.75 eV": 0.09, "1 eV": 0.0, "1.25 eV": 0.0, "1.5 eV": 0.0, "2 eV": 0.01, "3 eV": 0.18, "5 eV": 3.5}, "colour_CIELAB": {"L*": 44, "a*": -1, "b*": -5, "C*": 5}, "sunlight_absorbed_by_an_opaque_piece_percent": 83, "daylight_through_a_10_nm_film_percent": 95, "absorption_of_a_small_sphere_in_water_um2_per_um3": {"400 to 700 nm": 0.35, "700 to 1350 nm": 0.56}, "mean_interband_ε2_from_800_to_2500_nm": 0.11}, "ground_state": {"method": "r²SCAN", "program": "dft", "energy_above_hull_meV_per_atom": 8, "magnetic_order": "ferromagnetic"}, "notes_on_the_results": {"notes": ["With the transitions between bands, the lowest plasmon lies at 0.87 eV, where the mean ε₁ rises through zero and ε₂, with the free electrons' part, is 0.43.", "Up to 8 eV, the mean ε₂ of the transitions between bands has a local peak of 4.4 at 4.8 eV. It is already over 1 at 0.3 eV, the lowest energy that is looked at, so no onset is given. But it falls under 1 higher up. Counting only energies below 5 eV, it stays there longest from 0.52 eV, and that stretch ends at 3.56 eV. It stays under 1 from the plasmon up to 3.56 eV, which is a clear window of 2.69 eV.", "Between 0.5 and 5 eV, a small sphere of it in water absorbs with its most prominent peak at 0.67 eV, where its cross-section for each volume is 64 μm² per μm³ and ε is −3.5 + 1.1i. The sphere's plasmon needs ε₁ near −3.5 and a small ε₂.", "The remaining notes are on the crystal's structure and ground state.", "The Re ions lie on a symmetry axis and, by a rough count from the net moment, may have their d level partly filled. Uniform strains that split it led to no clearly lower state, but no run started from a Jahn–Teller distortion that alternates from ion to ion. So r²SCAN could have missed a gap that needs such a distortion, or an order of the orbitals or charges."]}, "run_times": {"this_property": ["r²SCAN single point with independent-particle optics (10 atoms, 864 k-points, 59 empty bands, spin-polarised): 34 min on 4 vCPUs (AMD EPYC)."]}}